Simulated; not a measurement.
{"formula": "Li6ZnBr8", "space_group": "Fm-3m", "property": "refractive index and optical absorption", "method": {"name": "r²SCAN by independent particles, moved to HSE06's gap, without excitons, local fields, phonons or spin–orbit coupling", "program": "dft", "known_error": "In our tests on 54 crystals with direct gaps over 1.2 eV, it missed the refractive index measured below the gap by 3% on average, while Abbe numbers were about a quarter too high, and absorption near the edge was often only half the measured."}, "notes": ["The onsets rest on HSE06's gap, which is too narrow in such halides, and leave out excitons, which lower a real edge and so take back part of that error. In our tests on five, that gap lay from 1.5 eV under the measured edge of absorption to 0.3 above it.", "The remaining notes are on the crystal's structure and ground state.", "The gap of a halide in r²SCAN is typically 25 to 35% too narrow, by our tests."], "caution": "Some of these results are doubtful; see the notes after them.", "values": {"refractive_index_at_long_wavelengths": 1.84, "electronic_permittivity": 3.39, "refractive_index_at_589_nm": 1.87, "abbe_number": 36, "onset_of_direct_absorption_at_1_per_μm_eV": 4.8, "onset_above_band_gap_eV": 0.12, "onset_of_direct_absorption_at_10_per_μm_eV": 6.2, "direct_absorption_at_589_nm_per_μm": 0, "efficiency_of_an_ideal_solar_cell_0.5_μm_thick_by_direct_absorption_percent": 0.0}, "structure": {"cell": {"a": 10.936}, "sites": [["Li", "24d", 0, 0.25, 0.25], ["Zn", "4a", 0, 0, 0], ["Br", "8c", 0.25, 0.25, 0.25], ["Br", "24e", 0.2407, 0, 0]], "relaxed_in": "r²SCAN", "starting_structure": "a calculated one from the Alexandria database"}, "ground_state": {"method": "r²SCAN", "program": "dft", "energy_above_hull_meV_per_atom": 18, "magnetic_order": "none"}, "notes_on_the_results": {"notes": ["Every transition is moved up by 0.73 eV, which makes the least direct gap 4.68 eV, as in HSE06. That is also its band gap.", "The transition across r²SCAN's least direct gap, at Γ, is forbidden or nearly so: its Kane energy 2|p|²/m is under 0.01 eV. The first transition at that point whose mean Kane energy is 1 eV or more lies 0.09 eV higher.", "Up to 12 eV, the mean ε₂, smoothed by 0.1 eV, has peaks of 1.8 at 6.6 eV, 5.8 at 8.3 eV, 7.0 at 9.2 eV and 8.6 at 10.2 eV.", "Spin–orbit coupling, which is left out, narrows the band gap by 0.08 eV, and may move the onsets by as much."]}, "run_times": {"this_property": ["HSE06 single point with band energies (15 atoms, 16 k-points, bands at 2 k-points): 14 s on 16 vCPUs (Intel Xeon).", "r²SCAN single point with independent-particle optics (15 atoms, 4×4×4 k-mesh, 105 bands, k·p interpolation between the k-points): 82 s on 4 vCPUs (Intel Xeon).", "r²SCAN single point with independent-particle optics (15 atoms, 4×4×4 k-mesh, 1 k-point for the optics, 33 empty bands): 20 s on 4 vCPUs (Intel Xeon).", "Together these used 11 vCPU-minutes."]}}